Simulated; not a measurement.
{"material": "amorphous Sb₂₀Se₈₀", "family": "infrared chalcogenide glasses", "design": {"base": "Se", "second": "Sb", "second_percent": 20, "third": null, "third_percent": 0, "fourth": null, "fourth_percent": 0}, "nominal_atomic_percent": {"Sb": 20.0, "Se": 80.0}, "method": "One cell of this glass, which learned potentials quenched from the melt and DFT then relaxed. One cell's values scatter about the glass's. The melts were cooled under a load, which was chosen to bring six trial glasses near their measured densities. So fast a quench leaves more disorder than a real glass has, and the composition may really crystallise or unmix. VASP then calculated the cells in r²SCAN+rVV10 at one k-point, without spin. A cell counts as relaxed if no force is over 0.15 eV/Å. A learned potential proposes how the ions follow a strain or a field, and directions in which it slides are pinned. That can leave one cell's modulus a fifth too high. The moduli are Voigt's averages, an upper bound. Neighbours are counted within 0.4 Å of the sum of their covalent radii but not across four-membered rings, and their means are over the atoms. The mean bond length averages each kind of bond's median. The formation energy is from the elements' crystals and molecules, whose runs had their own cutoff and k-meshes, with no correction. The electrons' responses are plain r²SCAN's. The spectrum is of independent electrons on a finer mesh, with the empty bands raised by HSE06's shift. Tauc's line is fitted where α is 100,000 to 400,000 per cm. The index is at 1550 nm, from that spectrum alone. The index leaves out the defects' absorption, below the Tauc gap or under 0.25 eV in r²SCAN. A nearly gapless cell's index can be a fifth from the others'.", "check_against_measurements": {"summary": "Against measurements on chalcogenide films and glasses, this method's mean error, and its root-mean-square error in a change, were: density 3% low and 4% (32 cases, and 1 with no value); Young's modulus 14% low and 20% (32 cases); index 7% high and 11% (18 cases); dielectric constant κ 4% high and 24% (8 cases, and 2 with no value); Tauc gap 22% low and 29% (27 cases). Over amorphous materials of all sorts, they were 1% high and 2% for 50 bond lengths, and 1% high and 13% for 53 coordination numbers. Between like materials the Tauc gap did no better than predicting no change. There were too few cases to judge dielectric constant κ. No formation energy or thermal conductivity was compared.", "properties": {"density": {"bar": "met", "least_change_taken_as_resolved": "10%"}, "Young's modulus": {"bar": "missed, with an error in a change of 20%, against a bar of 13% and 44% for predicting no change", "least_change_taken_as_resolved": "22%"}, "refractive index": {"bar": "missed, with an error in a change of 11%, against a bar of 3.5% and 22% for predicting no change", "least_change_taken_as_resolved": "13%"}, "mean bond length": {"bar": "missed, with an error in a change of 2.7% among films, against a bar of 2% and 22% for predicting no change", "least_change_taken_as_resolved": "4%"}, "mean coordination number": {"bar": "missed, with an error in a change of 13% (15% among films), against a bar of 10% and 69% for predicting no change", "least_change_taken_as_resolved": "17%"}}, "failed": {"Tauc gap, between like materials": "an error in a change of 29%, against a bar of 9% and 24% for predicting no change"}}, "atoms_in_the_cell": {"Sb": 20, "Se": 80}, "density_g_per_cm3": 4.609, "mean_bond_length_angstrom": 2.518, "formation_energy_ev_per_atom": -0.026, "failures": ["It gave no elastic constants. They came out unstable, which this method's noise can cause."], "structure_from_the_learned_potential": {"cubic_cell_side_angstrom": 14.38, "positions_angstrom": {"Sb": [[3.38, 9.177, 1.381], [4.402, 6.026, 13.667], [6.216, 9.642, 12.841], [11.78, 7.33, 1.667], [7.718, 0.048, 4.114], [7.528, 14.321, 7.869], [7.719, 7.026, 7.821], [5.407, 2.248, 12.834], [13.804, 11.99, 11.452], [6.81, 10.579, 8.65], [7.851, 3.376, 10.245], [1.661, 1.417, 5.839], [13.85, 4.014, 12.712], [7.217, 11.821, 1.722], [7.443, 13.231, 11.524], [1.079, 6.761, 6.253], [7.865, 3.414, 6.334], [2.395, 2.669, 2.07], [9.85, 10.227, 11.225], [0.561, 13.562, 2.177]], "Se": [[2.88, 0.161, 1.624], [10.21, 5.628, 10.616], [4.772, 11.18, 0.463], [13.945, 1.691, 3.621], [8.692, 6.313, 1.401], [12.438, 3.909, 6.098], [13.334, 0.321, 12.949], [0.362, 7.875, 13.472], [0.487, 10.068, 8.52], [10.122, 2.154, 1.361], [14.243, 8.241, 1.35], [9.598, 9.225, 3.645], [5.606, 12.489, 7.428], [7.042, 14.167, 0.556], [8.41, 6.957, 13.504], [4.077, 8.281, 12.266], [8.68, 2.143, 12.609], [11.132, 5.2, 8.492], [3.167, 5.569, 7.22], [0.002, 5.231, 3.333], [10.511, 4.028, 14.3], [5.817, 1.741, 10.186], [9.518, 3.202, 3.328], [11.196, 13.638, 13.024], [2.939, 6.409, 9.448], [6.384, 4.67, 8.039], [9.823, 6.008, 6.588], [0.642, 6.451, 9.836], [7.829, 8.304, 2.452], [5.451, 11.418, 11.041], [13.447, 0.927, 0.894], [1.185, 11.914, 0.174], [12.437, 4.873, 1.014], [8.673, 9.649, 6.708], [14.288, 4.236, 10.121], [2.333, 9.814, 9.935], [6.079, 1.466, 6.317], [6.482, 4.791, 4.415], [3.164, 1.942, 7.973], [6.127, 7.816, 5.916], [13.013, 10.873, 4.977], [12.039, 11.43, 7.02], [0.62, 0.674, 9.989], [3.099, 13.732, 5.035], [7.942, 8.563, 10.83], [3.357, 2.821, 4.528], [6.178, 12.321, 4.014], [12.182, 0.641, 4.772], [11.129, 8.321, 13.329], [12.747, 6.657, 4.207], [10.073, 0.604, 11.453], [9.035, 12.21, 9.562], [5.097, 14.116, 13.415], [1.97, 6.444, 3.826], [9.394, 13.625, 2.212], [1.255, 5.702, 13.571], [0.334, 4.308, 6.757], [6.794, 5.328, 12.868], [4.626, 3.411, 1.09], [8.765, 11.619, 13.18], [13.253, 9.749, 10.19], [9.262, 13.632, 6.025], [1.733, 10.322, 4.623], [1.438, 2.336, 13.3], [3.869, 9.461, 3.947], [2.305, 11.892, 6.252], [13.547, 10.903, 13.951], [12.042, 6.804, 11.8], [4.993, 8.66, 7.805], [2.659, 14.305, 9.005], [10.961, 10.378, 2.009], [3.112, 2.757, 11.682], [5.047, 7.177, 1.528], [2.039, 11.788, 11.228], [13.322, 13.658, 9.292], [11.587, 12.11, 3.443], [9.344, 2.121, 8.603], [12.382, 1.684, 6.874], [7.145, 3.325, 2.732], [10.753, 9.598, 7.764]]}}, "structure_relaxed_by_dft": {"cubic_cell_side_angstrom": 14.664, "positions_angstrom": {"Sb": [[3.421, 9.53, 1.003], [4.899, 6.684, 13.831], [6.642, 10.185, 12.532], [12.38, 7.177, 1.516], [7.397, 13.938, 4.215], [7.523, 0.264, 7.785], [7.146, 6.97, 8.659], [5.872, 2.454, 13.81], [14.228, 12.258, 11.887], [7.128, 11.288, 8.581], [7.845, 3.126, 10.25], [1.897, 0.55, 5.408], [0.202, 3.653, 13.102], [7.012, 11.518, 1.268], [7.309, 14.078, 11.748], [0.247, 6.183, 7.108], [7.979, 3.761, 6.104], [2.165, 2.585, 1.731], [10.238, 11.195, 11.339], [0.589, 13.686, 2.371]], "Se": [[2.649, 0.131, 1.213], [10.004, 6.145, 11.37], [4.526, 11.825, 0.508], [13.443, 1.834, 3.451], [9.044, 6.687, 1.692], [12.929, 2.926, 7.956], [14.062, 14.652, 13.285], [0.523, 7.581, 13.92], [0.526, 10.253, 8.888], [10.409, 2.31, 0.877], [0.276, 7.7, 1.602], [10.474, 9.066, 4.005], [5.763, 13.046, 7.236], [7.399, 14.156, 0.974], [8.768, 7.266, 14.064], [4.878, 8.398, 11.853], [9.115, 1.703, 12.345], [10.483, 5.414, 9.206], [2.688, 6.458, 7.833], [14.189, 4.89, 3.99], [11.116, 4.029, 14.045], [6.047, 1.259, 9.858], [9.935, 3.456, 2.818], [11.765, 14.177, 13.118], [2.446, 6.224, 10.224], [6.383, 4.549, 8.029], [9.548, 6.93, 7.621], [0.24, 6.752, 10.661], [8.463, 8.697, 2.861], [5.604, 11.981, 10.914], [13.373, 0.587, 1.429], [1.02, 11.781, 0.549], [12.99, 4.778, 0.578], [8.722, 10.226, 6.65], [13.774, 4.689, 10.953], [2.283, 9.986, 10.424], [6.289, 1.808, 6.046], [6.787, 4.957, 4.066], [3.335, 1.144, 7.533], [5.954, 8.14, 6.684], [13.307, 11.917, 5.793], [11.787, 12.127, 7.556], [0.601, 0.686, 10.018], [3.598, 13.511, 4.322], [8.365, 9.471, 10.633], [2.694, 2.754, 4.301], [6.879, 11.35, 3.854], [11.709, 1.034, 4.907], [11.111, 9.356, 13.179], [12.291, 6.28, 3.973], [10.939, 0.664, 11.172], [8.947, 13.091, 9.439], [5.141, 0.045, 13.342], [1.191, 6.414, 4.689], [9.285, 14.142, 2.449], [1.806, 5.622, 13.683], [0.494, 3.629, 7.578], [7.233, 5.593, 13.439], [4.659, 3.286, 1.287], [9.004, 12.348, 13.266], [13.514, 10.036, 10.498], [9.222, 13.941, 6.07], [1.723, 10.317, 4.535], [2.397, 2.341, 12.26], [3.5, 9.105, 3.579], [2.917, 11.851, 5.852], [13.741, 10.926, 14.233], [11.917, 7.46, 12.051], [5.041, 9.601, 8.253], [2.503, 14.25, 9.077], [11.907, 10.403, 2.69], [4.346, 3.657, 12.013], [5.641, 8.14, 1.184], [2.16, 12.042, 11.582], [13.588, 13.789, 9.668], [12.011, 12.449, 3.868], [9.418, 2.064, 8.5], [12.93, 0.815, 6.909], [7.541, 3.17, 2.755], [10.713, 10.049, 7.838]]}}, "run_times": ["melt and quench on a learned NEP in LAMMPS, and an anneal on PET-MAD-S 1.6, 6 runs (100 atoms): 1,118 to 1,157 s each on 4 vCPUs (AMD EPYC).", "r²SCAN+rVV10 relaxation in VASP, 6 runs (100 atoms): 1,030 to 1,929 s each on 16 vCPUs (AMD EPYC, Intel Xeon).", "r²SCAN response to a field in VASP, 3 runs (100 atoms): 2,353 to 4,816 s each on 16 vCPUs (AMD EPYC).", "r²SCAN+rVV10 force constants in VASP, 3 runs (100 atoms): 461 to 782 s each on 16 vCPUs (AMD EPYC, Intel Xeon).", "r²SCAN+rVV10 elastic constants in VASP, 5 runs (100 atoms): 783 to 1,326 s each on 16 vCPUs (AMD EPYC, Intel Xeon).", "HSE06 levels in VASP, 4 runs (100 atoms): 154 to 1,240 s each on 16 vCPUs (AMD EPYC).", "r²SCAN optical spectrum in VASP, 4 runs (100 atoms): 406 to 782 s each on 16 vCPUs (AMD EPYC, Intel Xeon).", "r²SCAN response to a field in VASP, with no result: 93 s on 16 vCPUs (AMD EPYC).", "r²SCAN+rVV10 elastic constants in VASP, with no result: 1,143 s on 16 vCPUs (AMD EPYC)."]}